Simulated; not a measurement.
{"formula": "Y4C7", "space_group": "P2_1/c", "property": "point defect", "of": {"defect": "N on C's site", "site": ["C", "4e", 0.2084, 0.1169, 0.95]}, "method": {"name": "r²SCAN supercell at one k-point, searched from several starting structures in PBEsol, corrected for its size, and set against HSE06's band edges", "program": "VASP 6.6.1, with our DFT code for the band edges and the permittivity, and pydefect 0.10.1 for the correction"}, "notes": ["Only the nearest neighbours are listed, so longer bonds may be left out.", "The remaining notes are on the crystal's structure and ground state.", "In an intermetallic compound, boride, carbide or silicide of a transition metal, the gap in r²SCAN can be too wide as well as too narrow."], "caution": "Some of these results are doubtful; see the notes after them.", "structure": {"cell": {"a": 3.708, "b": 12.607, "c": 13.778, "beta": 98.74}, "sites": [["Y", "4e", 0.1247, 0.0392, 0.3817], ["Y", "4e", 0.1326, 0.1959, 0.7896], ["Y", "4e", 0.2642, 0.7373, 0.4924], ["Y", "4e", 0.3008, 0.015, 0.1077], ["C", "4e", 0.1674, 0.6405, 0.3243], ["C", "4e", 0.2084, 0.1169, 0.95], ["C", "4e", 0.2456, 0.1101, 0.5484], ["C", "4e", 0.3033, 0.6515, 0.243], ["C", "4e", 0.3749, 0.671, 0.1521], ["C", "4e", 0.4099, 0.5837, 0.7714], ["C", "4e", 0.4147, 0.1043, 0.6396]], "relaxed_in": "r²SCAN", "starting_structure": "a calculated one from the Materials Project"}, "values": {"host_band_gap_eV": 1.18, "stable_charges": [1, 0], "transition_levels": [{"charges": "+1/0", "above_valence_band_eV": 1.17, "below_conduction_band_eV": 0.01, "kind": "shallow donor"}], "formation_energy_with_fermi_level_at_valence_band_top_eV": {"+1": -1.08, "0": 0.09}, "formation_energy_with_fermi_level_in_mid_gap_eV": -0.49, "growth_for_these_energies": {"favours_the_defect": "most", "chemical_potentials_from_elements_at_0_K_eV": {"N": -2.68, "C": 0.0}, "in_equilibrium_with": ["elemental C", "solid YN from the Materials Project"]}}, "ground_state": {"method": "r²SCAN", "program": "our DFT code", "energy_above_hull_meV_per_atom": 0, "magnetic_order": "none"}, "notes_on_the_results": {"notes": ["Charges from +1 to −1 were calculated, in a supercell of 132 atoms whose images lie 11.1 Å apart. There, at one mean-value k-point, away from Γ, VASP relaxed twelve defect structures with PBEsol, and then, with r²SCAN, the best at each charge that the defect held. A relaxation stops, often at its first step in the second functional, once it is predicted to gain under 4 meV more in the first or 8 meV in the second, and that gain is counted. One that runs out of steps may have up to 50 meV left. The size correction (after Kumagai and Oba) uses a static permittivity of 27 to 36 by axis. Of three sites it is on the one that is lowest at a charge of +1, by 1.25 and 2.88 eV in PBEsol. Its other charges were started only there, and on another site its levels may differ. Of the seven sites that C has, only three were calculated.", "Aligned by the mean electrostatic potential, HSE06's valence-band top lies 0.28 eV below r²SCAN's, and its conduction-band bottom 0.06 eV above r²SCAN's, whose gap is 0.85 eV with the supercell's settings. Unless it is said below, a deep level stays put while those edges move, so its depth changes by that edge's shift.", "The level (+1/0) is shallow: no deeper state of its electron was found by a search that began in PBEsol, and a hydrogen-like model with a calculated band mass of 0.8 free-electron masses binds it by roughly 0.01 eV.", "At a charge of +1, it has 6 Y at 2.35 to 2.73 Å, where C had 6 Y at 2.40 to 2.67 Å.", "At a charge of −1 the extra electrons spread widely from each of the search's usual starting structures that settled in PBEsol, whose conduction band lies too low. So four distorted starting structures were relaxed again at a k-point where that band lies 0.15 eV higher. None gave a settled structure with those electrons localised in the gap. A DX centre isn't ruled out.", "N₂ is taken as no richer than at 1000 K and 1 bar, and all else is at 0 K. With the Fermi level less than 1.08 eV above the valence-band top its energy is below zero, so it would form until it had pushed the Fermi level back."], "on_the_method": {"known_error": "Twenty donors' levels were 0.15 eV from measured ones on average, but the seven deeper than 0.1 eV were 0.4 off and the worst 1.4; formation energies were 0.5 eV off for Schottky and Frenkel pairs, nearly all in halides, and a like calculation of neutral oxygen vacancies was 0.8 eV off."}}, "run_times": {"this_property": ["Our DFT code, r²SCAN single point (44 atoms, 16 k-points): 45 s on 4 vCPUs (Intel Xeon Platinum 8259CL).", "Our DFT code, HSE06 single point with band energies (44 atoms, 28 k-points, bands at 6 k-points): 8.2 min on 32 vCPUs (AMD EPYC).", "Our DFT code, r²SCAN single point with band energies (44 atoms, 32 k-points, bands at 4 k-points): 17 s on 16 vCPUs (AMD EPYC).", "Our DFT code, r²SCAN DFPT Γ-point phonons, permittivity and Born charges with their ground state (44 atoms, 40 k-points, further k-points of its own for the field's response): 7.5 min on 16 vCPUs (AMD EPYC).", "pydefect, finite-size charge corrections, 11 runs: 2 to 5 s each on 4 vCPUs (AMD EPYC), summing to 34 s.", "Its runs, timed or not, include those on the perfect crystal, and any on an element, but not those behind its hull of competing phases."]}}